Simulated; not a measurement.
{"formula": "NiPd2Zn", "space_group": "I4/mmm", "property": "optical response and colour of a metal", "method": {"name": "r²SCAN", "program": "dft", "known_error": "In our tests on 21 metals, its reflectance near 633 nm missed the measured one by 4 percentage points in the median, but by 19 to 28 in copper, TiN and AuAl₂, and in an earlier test by 38 in VN."}, "notes": ["The spectrum is that of independent particles, without local fields or spin–orbit coupling. The free electrons' damping isn't calculated, but taken as 0.1 eV. The transitions between bands are smeared by 0.1 eV, and their lifetimes, which would smooth peaks and dips, are left out.", "A reflectance is a flat surface's at normal incidence, and the colour is that of its mirror reflection in daylight. They and ε are means over polarisations. The film is free-standing and has that mean ε, and the sunlight is AM1.5G. The sphere is far smaller than the wavelength, and a value for a range is a mean over photon energy.", "These are the figures of the magnetic order that is given, and can change much with that order. The plasma energy and colour can be far off if the moments are false.", "The lowest plasmon is taken as the first energy at which ε₁ rises through zero with an ε₂ under 2, or under 5 if that zero is sharp.", "The remaining notes are on the crystal's structure and ground state.", "A non-collinear magnetic order, of which none was calculated, may be lower.", "r²SCAN can give a metal moments that are too large, or that the real one lacks, and can choose the wrong order."], "caution": "The crystal's structure or ground state is in some doubt; see the notes after the results.", "values": {"unscreened_plasma_energy_of_free_electrons_eV": 5.5, "least_unscreened_plasma_energy_over_polarisations_eV": 5.21, "polarisation_of_plasmon_and_onset": "along c", "lowest_plasmon_eV": null, "interband_onset_eV": null, "reflectance_percent": {"450 nm": 60, "550 nm": 65, "633 nm": 63, "650 nm": 62}, "permittivity_at_633_nm": {"ε1": -5.3, "ε2": 29}, "interband_ε2": {"0.5 eV": 32, "0.75 eV": 32, "1 eV": 25, "1.25 eV": 25, "1.5 eV": 28, "2 eV": 28, "3 eV": 11, "5 eV": 4.9}, "plasmonic_quality_−ε1/ε2_at_633_nm": 0.18, "colour_CIELAB": {"L*": 84, "a*": -2, "b*": 4, "C*": 4}, "sunlight_absorbed_by_an_opaque_piece_percent": 36, "daylight_through_a_10_nm_film_percent": 18, "width_of_hyperbolic_range_eV": 0.0, "absorption_of_a_small_sphere_in_water_um2_per_um3": {"400 to 700 nm": 16, "700 to 1350 nm": 5.1}, "mean_interband_ε2_from_800_to_2500_nm": 28}, "structure": {"cell": {"a": 3.997, "c": 6.725}, "sites": [["Ni", "2a", 0, 0, 0], ["Pd", "4d", 0, 0.5, 0.25], ["Zn", "2b", 0, 0, 0.5]], "relaxed_in": "r²SCAN", "starting_structure": "a calculated one from the Alexandria database"}, "ground_state": {"method": "r²SCAN", "program": "dft", "energy_above_hull_meV_per_atom": 77, "magnetic_order": "ferromagnetic", "kind_of_order_is_decided_in_this_method": false}, "notes_on_the_results": {"notes": ["The free electrons' plasma energy is 5.50 eV (5.2 across c and 6.0 along c). The plasmon is given for light polarised along c, where the crystal conducts best. That polarisation's ε₁ first rises through zero at 1.61 eV, but with an ε₂ of 22 that is too damped to count as a plasmon. That polarisation has no plasmon up to 24 eV.", "For light polarised along c, the ε₂ of the transitions between bands is already over 1 at 0.3 eV, the lowest energy that is looked at, so no onset is given.", "At 633 nm, depending on the polarisation, it reflects 64% across c and 60% along c, a contrast of 4 points.", "The absorption of a small sphere of it in water has no strong, clear peak between 0.5 and 5 eV, but rises to 94 μm² per μm³ by 5 eV. The sphere's plasmon needs ε₁ near −3.5 and a small ε₂.", "From 1.20 eV to 1.51 eV, ε₁ is negative for one polarisation and positive for another, and that is the widest of several such stretches. But to count as hyperbolic it has to be larger in size than ε₂ in both, and no such range is 0.05 eV wide. Within that stretch it comes nearest at 1.32 eV, where ε is 4.1 + 29i across c and −7.7 + 24i along c.", "The remaining notes are on the crystal's structure and ground state.", "The magnetic order is undecided, since the lowest states are too close to rank with confidence."]}, "run_times": {"this_property": ["r²SCAN single point with independent-particle optics (4 atoms, 4,608 k-points, 2,304-point k-mesh for the optics, 68 bands, k·p interpolation between the k-points, spin-polarised): 1.8 min on 4 vCPUs (Intel Xeon)."]}}